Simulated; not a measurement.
{"formula": "Co4B6O13", "space_group": "I-43m", "property": "surface energy and band edges", "of": {"face": "(1 1 0)", "termination": "half a plane of B, with 2 O at 0.31 Å beneath it as cut"}, "method": {"name": "r²SCAN+U (U = 2.3 eV on Co) on a slab, with HSE06 for the band edges that are marked so", "program": "dft", "known_error": "Magnets with a gap are untested, and on ten faces of other crystals ionisation energies were on average 0.8 eV too low in r²SCAN and 0.4 eV off in HSE06, and up to 1.7 and 1.1 too low. No slab in those tests had a U."}, "notes": ["The cut parts groups that share a corner in the crystal, and leaves the bridging O on only one of them. Such a face may bond again in a way that wasn't found, and lie much lower.", "The slab was started in the crystal's magnetic order, and no other was tried at the face.", "The band edges are the crystal's own, and leave out the face's states in the gap.", "The moments are sizes, for each element's outermost atoms, however deep those lie. Each is within a sphere whose radius is about 0.4 of its atom's shortest bond, so a change in that bond at the face changes the value by that alone.", "The cut leaves half of one plane on each side, and a face that ends in a whole plane can have very different values.", "The cut breaks 10.1 B–O (1.47 Å) and 10.1 Co–O (1.98 Å) bonds per nm², for the two new faces together.", "The slab is bare and stoichiometric. A learned potential (PET-OMat) chose its cut and starting positions, from which r²SCAN+U relaxed it, with its middle held. A reconstruction may have been missed.", "The remaining notes are on the crystal's structure and ground state.", "In our tests on oxides, the gap in r²SCAN with a U missed measured ones by 0.5 eV on average, and was about as often too wide as too narrow.", "r²SCAN+U can choose the wrong magnetic order, or give one to a crystal that really has none."], "caution": "Some of these results are doubtful; see the notes after them.", "values": {"surface_energy_J_per_m2": 1.38, "ionisation_energy_eV": 7.26, "electron_affinity_eV": 3.63, "ionisation_energy_hse06_eV": 7.83, "electron_affinity_hse06_eV": 3.06, "gap_at_face_eV": 3.0, "filled_surface_states_above_valence_top_eV": 0.41, "empty_surface_states_below_conduction_bottom_eV": 0.23, "tensile_surface_stress_averaged_over_directions_N_per_m": -0.8, "outer_atoms_move_out_from_slab_middle_A": {"B": -0.45}, "moment_within_spheres_of_topmost_atoms_μB": {"Co": 2.51}, "their_moment_within_spheres_in_the_crystal_μB": {"Co": 2.52}}, "structure": {"cell": {"a": 7.488}, "sites": [["Co", "8c", 0.1536, 0.1536, 0.1536], ["B", "12d", 0.25, 0.5, 0], ["O", "2a", 0, 0, 0], ["O", "24g", 0.1409, 0.1409, 0.4171]], "relaxed_in": "r²SCAN+U (U = 2.3 eV on Co)", "starting_structure": "a measured one from the Crystallography Open Database", "slab": {"atoms": 69, "thickness_A": 15.9, "surface_cell": {"a": 6.48, "b": 6.48, "gamma": 109.5}}}, "ground_state": {"method": "r²SCAN+U", "program": "dft", "energy_above_hull_meV_per_atom": 0, "magnetic_order": "antiferromagnetic"}, "notes_on_the_results": {"notes": ["Relaxing forms new B–O bonds of 1.43 Å in place of severed ones.", "It moves B atoms by up to 1.8 Å, so the values are of a face that has rearranged, and may no longer end as it was cut.", "In HSE06 the crystal and the slab may have their open shells in different states, so its band edges are less sure.", "In the slab's middle, the orbitals that have a U started from the crystal's own filling. Near its faces they went on from a thinner slab's, which had started from that too. The free atoms were slightly shaken. Some or all of the outer Co ions ended in another filling than the crystal's. The outer ions' other fillings weren't searched, and one may lie lower.", "Another cut of this face, which the learned potential puts about as low or lower, wasn't calculated to the end or failed a check."]}, "run_times": {"this_property": ["The learned potential PET-OMat, first guess at the structure, which DFT may not use (23 atoms): 10 s on 4 vCPUs (AMD EPYC).", "The learned potential PET-OMat, screening and relaxations of candidate slabs, 6 runs: from 17 s (at most 96 atoms) to 5.4 min (at most 200 atoms, 4 faces) on 16 vCPUs, summing to 18 min.", "r²SCAN+U single point, 17 runs (spin-polarised): from 26 s (69 atoms, 4 k-points, cell with vacuum) to 11 min (184 atoms, 6 k-points, cell with vacuum) on 16 vCPUs, summing to 62 min.", "r²SCAN+U single point, 4 runs (23 atoms, spin-polarised): from 43 s (66 k-points) to 94 s (80 k-points) on 4 vCPUs (AMD EPYC), summing to 3.9 min.", "r²SCAN+U single point, 2 runs (spin-polarised, cell with vacuum): 19 min (115 atoms, 64 k-points) and 21 min (138 atoms, 54 k-points) on 32 vCPUs (AMD EPYC).", "r²SCAN+U single point, with its SCF unconverged, 2 runs (138 atoms, 45 k-points, spin-polarised, cell with vacuum): 3.1 to 6.1 h each on 32 vCPUs (Intel Xeon).", "r²SCAN+U single point, out of memory (138 atoms, 45 k-points, spin-polarised, cell with vacuum): 28 s on 32 vCPUs (AMD EPYC).", "r²SCAN+U relaxation in a fixed cell, 10 runs (spin-polarised): from 27 s (23 atoms, 66 k-points, 5 steps) to 14 min (184 atoms, 6 k-points, cell with vacuum, 8 steps) on 16 vCPUs, summing to 52 min.", "r²SCAN+U single point with band energies, 3 runs (spin-polarised, cell with vacuum): from 2.3 min (69 atoms, 16 k-points, bands at 20 k-points) to 30 min (184 atoms, 12 k-points, bands at 17 k-points) on 16 vCPUs (AMD EPYC), summing to 38 min.", "r²SCAN+U single point with band energies, 2 runs (23 atoms, bands at 1 k-point, spin-polarised): 27 s (3×3×3 k-mesh) and 31 s (32 k-points) on 4 vCPUs (AMD EPYC).", "HSE06 single point with band energies (23 atoms, 3×3×3 k-mesh, bands at 4 k-points, spin-polarised): 69 s on 16 vCPUs (AMD EPYC).", "HSE06 single point, 2 runs (4 k-points, spin-polarised, cell with vacuum): 44 min (46 atoms) and 2.6 h (69 atoms) on 16 vCPUs (AMD EPYC).", "HSE06 single point, with its SCF unconverged (115 atoms, 6 k-points, spin-polarised, cell with vacuum): 27 min on 32 vCPUs (AMD EPYC).", "HSE06 single point, unfinished (115 atoms, 6 k-points, spin-polarised, cell with vacuum): 20 h on 32 vCPUs (AMD EPYC).", "Together these used 1067 vCPU-hours.", "These runs were for 6 cuts of its faces together."]}}